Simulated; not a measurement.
{"series": "The intrinsic stacking fault on (1 1 1) in fcc Ag(1−x)Mg(x)", "what_changes": "the composition", "about": "These values are gathered from the members' own records, and the series may have further members that aren't given here. A pair of members is compared in the methods that have both. The methods disagree on it if two put it in opposite orders, each by more than any stated margin, and it's otherwise too close to tell if one is within that margin. Signs are counted likewise. A percentage is null where the mean size is within the margin. Agreement between methods doesn't show that they're right.", "quantities": [{"quantity": "the fault's energy, in mJ/m²", "methods_and_checks": ["r²SCAN relaxed a member in the DFT code, with plane waves and PAW, and any other functional is a single point on that structure, scaled to its own volume but for HSE06 and TASK. The changes from the pure host missed their check against six measured alloys, of Cu, Ag, Ni and Ge. All fell, as measured, but five fell too far, and the median error was 91% (19 mJ/m²). In Cu that can take the energy below zero, where the measured ones stay positive. The one semiconductor was GeSi, whose measured change is within its own error. Real alloys needn't be random."], "members": [{"member": "x = 0", "r2SCAN": 15.8, "PBEsol": 21.2, "RPBE": 10.4}, {"member": "x = 0.083", "note": "Its 3 quasirandom cells span 0.0 mJ/m².", "r2SCAN": 12.8, "PBEsol": 17.0, "RPBE": 8.2}, {"member": "x = 0.167", "note": "Its 3 quasirandom cells span 5.2 mJ/m².", "r2SCAN": 7.5, "PBEsol": 5.3, "RPBE": 6.0}, {"member": "x = 0.25", "note": "Its 3 quasirandom cells span 4.3 mJ/m².", "r2SCAN": 4.3, "PBEsol": -0.5, "RPBE": 4.9}], "agreement": {"margin": 3.0, "all methods": {"on_each_member's_sign": {"agree": 3, "disagree": 0, "too_close_to_tell": 1}, "on_each_pair's_order": {"agree": 3, "disagree": 0, "too_close_to_tell": 3}}, "PBEsol against r2SCAN": {"on_each_member's_sign": {"agree": 3, "disagree": 0, "too_close_to_tell": 1}, "on_each_pair's_order": {"agree": 5, "disagree": 0, "too_close_to_tell": 1}, "mean_difference": 0.65, "mean_absolute_difference_as_percent_of_the_mean_size": 41.1, "mean_absolute_difference_in_changes_between_members_as_percent_of_their_mean_size": 93.0}, "RPBE against r2SCAN": {"on_each_member's_sign": {"agree": 4, "disagree": 0}, "on_each_pair's_order": {"agree": 3, "disagree": 0, "too_close_to_tell": 3}, "mean_difference": -2.73, "mean_absolute_difference_as_percent_of_the_mean_size": 30.0, "mean_absolute_difference_in_changes_between_members_as_percent_of_their_mean_size": 53.0}}}]}